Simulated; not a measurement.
{"formula": "KB3H8", "space_group": "Cmcm", "property": "spin–orbit splittings at the band edges", "method": {"name": "r²SCAN with spin–orbit coupling", "program": "dft", "known_error": "In our tests on 11 semiconductors with no atom heavier than tellurium, r²SCAN's split-off energies were typically 5% under the measured ones (in Carrier and Wei, arXiv:cond-mat/0403409), while its gaps are usually too narrow, and its spin splittings have had only one test against measurement (Sakano et al., arXiv:1205.3005)."}, "notes": ["The bands, and so the gap, were made self-consistent with spin–orbit coupling, with no atom moved.", "The crystal has an inversion, which with time reversal keeps every level twofold, so no band's spins are split.", "Coordinates of k are in the reciprocal axes of the conventional cell.", "The remaining notes are on the crystal's structure and ground state.", "The gap in r²SCAN is typically 20 to 30% too narrow, by our tests."], "caution": "The crystal's structure or ground state is in some doubt; see the notes after the results.", "values": {"r²SCAN_gap_without_the_coupling_eV": 6.22, "r²SCAN_gap_with_the_coupling_eV": 6.21, "valence_top_at": "zone-boundary point k = (0, 1, 0)", "conduction_bottom_at": "near k = (0, 1, 0.46)", "valence_spin_splitting_meV": 0, "valence_spin_splitting_coefficient_α_eV_Å": 0, "conduction_spin_splitting_meV": 0, "conduction_spin_splitting_coefficient_α_eV_Å": 0}, "structure": {"cell": {"a": 7.243, "b": 7.974, "c": 8.046}, "sites": [["K", "4c", 0, 0.1657, 0.25], ["B", "4c", 0, 0.5912, 0.25], ["B", "8f", 0, 0.2172, 0.6383], ["H", "8f", 0, 0.3612, 0.5738], ["H", "8g", 0.1397, 0.5097, 0.25], ["H", "16h", 0.1408, 0.1552, 0.5872]], "relaxed_in": "r²SCAN", "starting_structure": "a measured one from the Crystallography Open Database"}, "ground_state": {"method": "r²SCAN", "program": "dft", "energy_above_hull_meV_per_atom": 56, "magnetic_order": "none"}, "notes_on_the_results": {"notes": ["Without the coupling, neither edge is a threefold level that lies clear of the other bands, so no split-off energy is given.", "The remaining notes are on the crystal's structure and ground state.", "Its volume ends 6% smaller than in the measured structure from which it began, which is beyond the usual error."]}, "run_times": {"this_property": ["r²SCAN+SOC single point with band energies (24 atoms, 48 k-points, with a search for the band edges over many further k-points): 11 s on 16 vCPUs (AMD EPYC)."]}}